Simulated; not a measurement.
{"formula": "VCo5", "space_group": "Cmmm", "property": "magnetocrystalline anisotropy and orbital moments", "method": {"name": "r²SCAN with spin–orbit coupling, in the projected form, by second variation, summed by tetrahedra", "program": "dft", "known_error": "On 20 ferromagnetic metals in our tests, given their measured structures and orders, it had the measured easy direction for 16 and the anisotropy constant within a factor of two for 10, but another order can reverse its sign. r²SCAN has no unique form for spins that can tilt. On 60 random magnets with small cells, in the DFT code but with smearing, older PAW data and coarser k-meshes, the spin–orbit part in its multicollinear form, which we trust less, differed from the projected form's by a median of 21%, and had the other sign for 6. In the projected form, second variation came within 10% of self-consistent runs for 56 of the 58 of those that had both."}, "notes": ["The anisotropy field is 2K/M, the magnetic hardness is √(K/μ₀M²), and the bound on the energy product is for a coercivity as large as that field.", "The anisotropy is for 0 K, and includes the dipolar energy. We haven't tested the orbital moments against measurements.", "The remaining notes are on the crystal's structure and ground state.", "r²SCAN puts the magnetic metals Cr, Fe and Co too low in energy beside many of their compounds, so one that has been made can seem unstable, most of all where that element is among its competing phases.", "r²SCAN can give a metal moments that are too large, or that the real one lacks, and can choose the wrong order."], "values": {"anisotropy_constant_MJ_per_m3": 0.2, "anisotropy_energy_meV_per_magnetic_atom": 0.014, "easy_axis": "b", "hard_axis": "a", "direction_is_clear_of_the_k_point_error": true, "anisotropy_field_T": 0.44, "magnetic_hardness_parameter": 0.44, "bound_on_the_energy_product_kJ_per_m3": 241, "spin_magnetisation_T": 1.13, "orbital_moments_μB": {"spins along b": {"V": -0.017, "Co1": 0.055, "Co2": 0.071, "Co3": 0.069}, "spins along c": {"V": -0.023, "Co1": 0.059, "Co2": 0.066, "Co3": 0.065}}}, "structure": {"cell": {"a": 3.508, "b": 10.745, "c": 3.515}, "sites": [["V", "2a", 0, 0, 0], ["Co", "2c", 0.5, 0, 0.5], ["Co", "4i", 0, 0.3319, 0], ["Co", "4j", 0, 0.1697, 0.5]], "relaxed_in": "r²SCAN", "starting_structure": "a calculated one from the Alexandria database"}, "ground_state": {"method": "r²SCAN", "program": "dft", "energy_above_hull_meV_per_atom": 55, "magnetic_order": "ferrimagnetic"}, "notes_on_the_results": {"notes": ["In the calculated order, spins are parallel out to 2.46 Å, and opposed in all of the Co1–V pairs at 2.48 Å and in none of the Co2–Co2 pairs at 2.48 Å. An element's sites are numbered as they come in the structure. The real crystal's pattern can be another.", "Spin–orbit coupling is added to the collinear state by second variation. In r²SCAN the spin moments within atomic spheres are V −1.23, Co1 1.40, Co2 1.81, Co3 1.66 μB. The magnetic atoms are taken to be those of V, Co1, Co2 and Co3.", "The easiest direction is b. Spins along c cost 0.0136 meV per magnetic atom more, and along a, the hardest, 0.0439. The barrier between the first two is K = 0.197 MJ/m³, to within about 0.038 from the k-points and how they are summed.", "In meV per magnetic atom, the energy along c less that along b is made of +0.0186 from spin–orbit coupling in second variation with smearing, +0.0052 from removing the smearing and −0.0102 from the dipolar fields between the atoms (without a sample's shape). Half the change in each element's spin–orbit energy is V −0.0033, Co +0.0206. That splits what two elements cause together equally between them, and would add up to the first part if second order were exact.", "Orbital moments are means over a site's atoms, projected on orthogonalised (Löwdin) atomic orbitals, in second variation, and positive where parallel to the atom's spin.", "The dipolar part is summed over the spin density of the run without spin–orbit coupling. It leaves out each atom's field on itself, taking an atom to be all the points that lie nearest to it. With touching spheres as the atoms, it would be −0.0101 meV per magnetic atom, in place of −0.0102.", "In its projected form, r²SCAN sees the spin density only along the direction that is being tested, so a tilt of the spins away from that direction has no exchange field.", "The finest k-mesh has 4,608 points. The directions' energies are summed on it by tetrahedra, which have no smearing but converge more slowly with the k-mesh. The density, the spin and orbital moments and the elements' shares have a Gaussian smearing of 0.1 eV. The PAW data and the cutoff, of 561 eV, are the defaults of the DFT code."]}, "run_times": {"this_property": ["r²SCAN single point (6 atoms, 576 k-points, spin-polarised): 21 s on 4 vCPUs (Intel Xeon).", "NumPy and SciPy, dipolar sum over the spin density: 3 s on 4 vCPUs (Intel Xeon).", "r²SCAN single point with force-theorem magnetic anisotropy, continued from the converged state (6 atoms, 576 k-points, 4,608-point k-mesh for the non-self-consistent bands, spin-polarised): 3.0 min on 4 vCPUs (Intel Xeon).", "Together these used 14 vCPU-minutes."]}}